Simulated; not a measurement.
{"formula": "NiRh2Ir2", "space_group": "Immm", "property": "plasma frequency and Fermi velocity", "method": {"name": "r²SCAN", "program": "The DFT code and BoltzTraP2 26.3.1", "known_error": "In our tests on 28 metals, its plasma frequencies missed the measured ones by 13% in the median and were mostly too high, most of all in the magnets Fe and FeSn, at 1.7 and 2.6 times the measured."}, "notes": ["BoltzTraP2 interpolated the bands from 3591 irreducible k-points. The sums over the Fermi surface are at 300 K, without spin–orbit coupling. The plasma frequency is Drude's, unscreened. All electrons are taken to have one mean free path λ, which isn't calculated. Correlations that make electrons heavier are left out.", "These are the figures of the magnetic order that is given, and can change much with that order."], "caution": "The crystal's structure or ground state is in some doubt; see the notes after the results.", "structure": {"cell": {"a": 2.683, "b": 3.737, "c": 13.295}, "sites": [["Ni", "2a", 0, 0, 0], ["Rh", "4i", 0, 0, 0.1972], ["Ir", "4i", 0, 0, 0.4038]], "relaxed_in": "r²SCAN", "starting_structure": "a calculated one from the Alexandria database"}, "values": {"plasma_frequency_eV": 6.46, "rms_fermi_velocity_1e5_m_per_s": 4.32, "resistivity_times_mean_free_path_1e-16_ohm_m2": 5.62, "lowest_plasma_frequency_eV": 5.31, "highest_plasma_frequency_eV": 7.48, "resistivity_times_mean_free_path_along_best_axis_1e-16_ohm_m2": 4.45, "resistivity_times_mean_free_path_along_worst_axis_1e-16_ohm_m2": 8.05, "spin_polarisation_of_current_percent": -5}, "ground_state": {"method": "r²SCAN", "program": "dft", "energy_above_hull_meV_per_atom": 32, "magnetic_order": "ferromagnetic", "kind_of_order_is_decided_in_this_method": false}, "notes_on_the_results": {"notes": ["The plasma frequency is 7.48 eV along a, 6.41 along b and 5.31 along c, with a root mean square of 6.46.", "The resistivity times λ is 4.45 × 10⁻¹⁶ Ω m² along a, 5.41 along b and 8.05 along c, with a harmonic mean of 5.62.", "The mean plasma frequency is 4.45 eV for the majority spin and 4.68 eV for the minority spin, which add in squares. In these sums the two spins have 0.57 and 0.57 states per eV and atom, with root-mean-square velocities of 4.21 and 4.44 × 10⁵ m/s. With one relaxation time, the current's spin polarisation is 5%, in favour of the minority spin.", "The remaining notes are on the crystal's structure and ground state.", "The magnetic order is undecided, since the lowest states are too close to rank with confidence. DFT often gives a metal weak moments that the real one lacks, so this one's may not be real."]}, "run_times": {"this_property": ["r²SCAN single point with band energies, 12 runs (5 atoms, 1,600 k-points, spin-polarised): from 15 s (bands at 648 k-points) to 22 s (bands at 718 k-points) on 16 vCPUs (AMD EPYC), summing to 3.7 min.", "BoltzTraP2, band interpolation and Boltzmann transport, 3 runs (5 atoms): from 18 s (20 bands, 197 irreducible k-points) to 35 s (20 bands, 1,296 irreducible k-points) on 4 vCPUs (AMD EPYC), summing to 78 s.", "BoltzTraP2, band interpolation and Boltzmann transport (5 atoms, 21 bands, 3,591 irreducible k-points): 59 s on 32 vCPUs (Intel Xeon).", "Together these used 95 vCPU-minutes."]}}